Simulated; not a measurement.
{"formula": "RbTl2UBr6", "space_group": "R3", "property": "band gap", "method": {"name": "HSE06, without phonons or spin–orbit coupling", "program": "dft", "known_error": "We have no test on such magnets, and in our tests on four magnetic dioxides of actinides HSE06 missed the measured gap by 0.3 eV on average."}, "notes": ["The least direct gap is taken within one spin.", "Spin–orbit coupling, which is left out, may narrow this gap.", "In our tests on 202 insulators with thallium, it took 0.15 eV off the gap in the median, and up to 1.0.", "Coordinates of k are in the reciprocal axes of the conventional cell.", "The remaining notes are on the crystal's structure and ground state.", "The ground state's moments on uranium are the spins alone, without the orbital moments that spin–orbit coupling brings. The real moments on uranium, and their order, may be quite different, or they may vanish.", "r²SCAN+U can choose the wrong magnetic order, or give one to a crystal that really has none."], "caution": "The crystal's structure or ground state is in some doubt; see the notes after the results.", "values": {"band_gap_eV": 3.06, "gap_type": "indirect", "valence_top_at": "Γ", "conduction_bottom_at": "zone-boundary point k = (0, 0.5, 1)", "least_direct_gap_eV": 3.09, "least_direct_gap_at": "zone-boundary point k = (0, 0.5, 1)", "band_gap_with_spin_orbit_eV": null, "sizes_of_the_largest_moments_within_atomic_spheres_μB": {"U": 2.79}}, "structure": {"cell": {"a": 8.295, "c": 21.027}, "sites": [["Rb", "3a", 0, 0, 0], ["Tl", "3a", 0, 0, 0.2055], ["Tl", "3a", 0, 0, 0.7176], ["U", "3a", 0, 0, 0.5114], ["Br", "9b", -0.0032, 0.725, 0.6006], ["Br", "9b", 0.0563, 0.3463, 0.1056]], "relaxed_in": "r²SCAN+U (U = 1 eV on uranium)", "starting_structure": "a calculated one from the Alexandria database"}, "ground_state": {"method": "r²SCAN+U", "program": "dft", "energy_above_hull_meV_per_atom": 39, "band_gap_eV": 2.47, "band_gap_with_spin_orbit_eV": 1.81, "magnetic_order": "ferromagnetic", "kind_of_order_is_decided_in_this_method": false}, "notes_on_the_results": {"notes": ["Both edges belong to the majority spin.", "HSE06 with spin–orbit coupling isn't set up here for magnets. The change that the coupling makes in r²SCAN+U would leave a gap of 2.40 eV, but what it does to this partly filled shell there needn't hold in HSE06.", "The remaining notes are on the crystal's structure and ground state.", "The magnetic order is undecided, since the lowest states are too close to rank with confidence. The spins lie 8.3 Å or more apart and hardly couple, so they would be paramagnetic at all but the lowest temperatures.", "The gap depends on the order: in r²SCAN+U and on the same k-points, another state, with opposed spins and no net moment, has a gap that is 0.08 eV wider."]}, "run_times": {"this_property": ["HSE06 single point with band energies, 2 runs (10 atoms, 16 k-points, bands at 2 k-points, spin-polarised): 3.0 to 4.0 min each on 16 vCPUs (Intel Xeon).", "PBEsol+U single point, 3 runs (10 atoms, 9 k-points, spin-polarised): 8 to 72 s each on 4 vCPUs (Intel Xeon), summing to 1.9 min.", "PBEsol+U search for the lowest filling of the orbitals (10 atoms, 9 k-points, spin-polarised, light settings): 88 s on 4 vCPUs (Intel Xeon).", "Together these used 2.1 vCPU-hours."]}}